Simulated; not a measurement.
{"formula": "Ba2BePuS5", "space_group": "Cmc2_1", "property": "band gap", "method": {"name": "HSE06, without phonons or spin–orbit coupling", "program": "dft", "known_error": "We have no test on such magnets, and in our tests on four magnetic dioxides of actinides HSE06 missed the measured gap by 0.3 eV on average."}, "notes": ["The least direct gap is taken within one spin.", "HSE06 with spin–orbit coupling isn't set up here for magnets.", "Spin–orbit coupling, which is left out, splits a partly filled f shell, and may change this gap markedly.", "Coordinates of k are in the reciprocal axes of the conventional cell.", "The remaining notes are on the crystal's structure and ground state.", "A partly filled 5f shell has several states in r²SCAN, and a calculation can end in one that is up to 0.1 eV per atom above the lowest, with another gap and another ranking of the magnetic orders.", "r²SCAN puts the filled 5f levels of plutonium too high and the empty ones too low, so the real gap may be much wider than r²SCAN's.", "r²SCAN+rVV10 can choose the wrong magnetic order, or give one to a crystal that really has none."], "caution": "The crystal's structure or ground state is in some doubt; see the notes after the results.", "values": {"band_gap_eV": 1.64, "gap_type": "indirect", "valence_top_at": "Γ", "conduction_bottom_at": "zone-boundary point k = (0.5, 0.5, 0)", "least_direct_gap_eV": 1.67, "least_direct_gap_at": "zone-boundary point k = (0.5, 0.5, 0)", "band_gap_with_spin_orbit_eV": null}, "structure": {"cell": {"a": 4.079, "b": 17.334, "c": 12.863}, "sites": [["Ba", "4a", 0, 0.1151, 0], ["Ba", "4a", 0, 0.1237, 0.3542], ["Be", "4a", 0, 0.4408, 0.2754], ["Pu", "4a", 0, 0.1906, 0.6647], ["S", "4a", 0, 0.0383, 0.6893], ["S", "4a", 0, 0.3024, 0.0266], ["S", "4a", 0, 0.318, 0.3072], ["S", "4a", 0, 0.3406, 0.6755], ["S", "4a", 0, 0.4998, 0.4109]], "relaxed_in": "r²SCAN+rVV10", "starting_structure": "a calculated one from the Alexandria database"}, "ground_state": {"method": "r²SCAN+rVV10", "program": "dft", "energy_above_hull_meV_per_atom": 45, "band_gap_eV": 0.7, "band_gap_with_spin_orbit_eV": 0.49, "magnetic_order": "ferromagnetic", "kind_of_order_is_decided_in_this_method": false}, "notes_on_the_results": {"notes": ["Both edges belong to the majority spin.", "The remaining notes are on the crystal's structure and ground state.", "The ground state's moments on plutonium are the spins alone, without the orbital moments that spin–orbit coupling brings. The real moments on plutonium, and their order, may be quite different, or they may vanish.", "The magnetic order is undecided, since the lowest states are too close to rank with confidence.", "The gap depends on the order: in r²SCAN+rVV10 and on the same k-points, another state, with opposed spins and no net moment, has a gap that is 0.07 eV wider."]}, "run_times": {"this_property": ["HSE06 single point with band energies, 2 runs (18 atoms, 20 k-points, bands at 6 k-points, spin-polarised): 12 to 15 min each on 16 vCPUs (Intel Xeon).", "PBEsol+U single point, 2 runs (18 atoms, 10 k-points, spin-polarised): 34 to 84 s each on 4 vCPUs (Intel Xeon).", "PBEsol+U search for the lowest filling of the orbitals (18 atoms, 10 k-points, spin-polarised, light settings): 2.3 min on 4 vCPUs (Intel Xeon).", "Together these used 7.6 vCPU-hours."]}}